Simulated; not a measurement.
{"formula": "KLaSiS4", "space_group": "P2_1/m", "property": "electric field gradients and quadrupole couplings", "method": {"name": "r²SCAN+rVV10", "program": "dft", "known_error": "In our tests on 74 crystals, 83 quadrupole couplings of various elements lay typically 10% from the measured ones, and within 25% four times in five, though small ones can be far off."}, "notes": ["The gradients are for atoms at rest. Vzz is the tensor's principal value of largest size. A coupling is the size of eQVzz/h, for the isotope's tabulated quadrupole moment Q (Stone, IAEA, INDC(NDS)-0833, 2021). A site's number counts its element's sites in the structure's order.", "The remaining notes are on the crystal's structure and ground state.", "The gap in r²SCAN+rVV10 is typically 20 to 30% too narrow, by our tests."], "caution": "Some of these results are doubtful; see the notes after them.", "values": {"sites": {"K": {"Vzz_1e21_V_per_m2": 0.79, "asymmetry": 0.53, "isotope": "39K", "quadrupole_coupling_size_MHz": 1.16, "highest_NQR_line_MHz": 0.606}, "La": {"Vzz_1e21_V_per_m2": 8.7, "asymmetry": 0.99, "isotope": "139La", "quadrupole_coupling_size_MHz": 43.3, "highest_NQR_line_MHz": 8.31}, "Si": {"Vzz_1e21_V_per_m2": -1.16, "asymmetry": 0.48}, "S1": {"Vzz_1e21_V_per_m2": 8.27, "asymmetry": 0.17, "isotope": "33S", "quadrupole_coupling_size_MHz": 13.9, "highest_NQR_line_MHz": 6.97}, "S2": {"Vzz_1e21_V_per_m2": 10.3, "asymmetry": 0.09, "isotope": "33S", "quadrupole_coupling_size_MHz": 17.2, "highest_NQR_line_MHz": 8.63}, "S3": {"Vzz_1e21_V_per_m2": 8.18, "asymmetry": 0.05, "isotope": "33S", "quadrupole_coupling_size_MHz": 13.7, "highest_NQR_line_MHz": 6.86}}}, "structure": {"cell": {"a": 6.564, "b": 6.571, "c": 8.604, "beta": 107.51}, "sites": [["K", "2e", 0.2218, 0.25, 0.4326], ["La", "2e", 0.267, 0.25, 0.9476], ["Si", "2e", 0.7103, 0.25, 0.8092], ["S", "2e", 0.8898, 0.25, 0.0619], ["S", "2e", 0.906, 0.25, 0.6564], ["S", "4f", 0.5002, 0.0024, 0.2317]], "relaxed_in": "r²SCAN+rVV10", "starting_structure": "a calculated one from the Materials Project"}, "ground_state": {"method": "r²SCAN+rVV10", "program": "dft", "energy_above_hull_meV_per_atom": 0, "magnetic_order": "none"}, "notes_on_the_results": {"notes": ["Where the asymmetry is near 1, Vzz's sign and axis say little."]}, "run_times": {"this_property": ["r²SCAN+rVV10 single point with electric field gradients (14 atoms, 120 k-points): 10 s on 16 vCPUs (AMD EPYC)."]}}